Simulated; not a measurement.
{"formula": "MgInSb", "space_group": "Pnma", "property": "band gap under pressure", "method": {"name": "r²SCAN+rVV10, from cells of slightly less and more volume with the shape and atoms relaxed, at 0 K", "program": "dft", "known_error": "In our tests of r²SCAN on nine mostly stiff crystals without moments, the gap's dE/d ln V was on average 1.0 eV from the measured one and its dE/dP 7 meV per GPa, though a soft crystal's error per GPa can be many times that."}, "notes": ["The slopes leave out spin–orbit coupling, which can change them."], "caution": "Some of these results are doubtful; see the notes after them.", "values": {"gap_slope_with_pressure_meV_per_GPa": 14.3, "gap_slope_with_log_volume_eV": -0.52, "least_direct_gap_slope_with_log_volume_eV": 0.2, "hydrostatic_bulk_modulus_GPa": 36.5}, "structure": {"cell": {"a": 9.258, "b": 4.748, "c": 7.586}, "sites": [["Mg", "4c", 0.1295, 0.25, 0.0726], ["In", "4c", 0.0554, 0.25, 0.6145], ["Sb", "4c", 0.3204, 0.25, 0.3654]], "relaxed_in": "r²SCAN+rVV10", "starting_structure": "a calculated one from the Alexandria database"}, "ground_state": {"method": "r²SCAN+rVV10", "program": "dft", "energy_above_hull_meV_per_atom": 65, "band_gap_eV": 0.29, "band_gap_with_spin_orbit_eV": 0.26, "magnetic_order": "none"}, "notes_on_the_results": {"notes": ["With 1% less and more volume (steps of 0.01 in ln V), and the shape and atoms relaxed, the pressure changes by +0.37 and −0.36 GPa, which is a bulk modulus of 36.5 GPa. Each 1% of volume changes a by 0.37%, b by 0.36% and c by 0.27%.", "The r²SCAN+rVV10 gap changes by +5 meV when squeezed and by −5 meV when stretched, so dE/d ln V is −0.52 eV and dE/dP is 14.3 meV per GPa.", "The least direct gap changes by −2 meV when squeezed and by +2 meV when stretched, so its dE/d ln V is 0.20 eV and its dE/dP is −5.5 meV per GPa.", "A slope of under 1 eV in the volume is within the method's error, so even its sign is unsure.", "The remaining notes are on the crystal's structure and ground state.", "In r²SCAN+rVV10, a gap as narrow as this crystal's is often half the real one, or less."]}, "run_times": {"this_property": ["r²SCAN+rVV10 relaxation in a fixed cell, 6 runs (12 atoms, 120 k-points): from 7 s (1 step) to 58 s (6 steps) on 16 vCPUs, summing to 2.1 min.", "r²SCAN+rVV10 single point with band energies, 3 runs (12 atoms, 72 k-points, bands at 91 k-points): 10 to 12 s each on 16 vCPUs (AMD EPYC), summing to 34 s.", "Together these used 43 vCPU-minutes."]}}